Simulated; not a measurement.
{"formula": "LiMgAsO4", "space_group": "Pnma", "property": "band gap", "method": {"name": "HSE06, without phonons or spin–orbit coupling, but for the values that name the coupling", "program": "dft"}, "values": {"band_gap_eV": 5.79, "gap_type": "direct", "valence_top_at": "Γ", "conduction_bottom_at": "Γ", "least_direct_gap_eV": 5.79, "band_gap_with_spin_orbit_eV": 5.79}, "structure": {"cell": {"a": 10.404, "b": 5.958, "c": 4.866}, "sites": [["Li", "4a", 0, 0, 0], ["Mg", "4c", 0.2257, 0.25, 0.4921], ["As", "4c", 0.4063, 0.25, 0.9325], ["O", "4c", 0.0555, 0.25, 0.7046], ["O", "4c", 0.4026, 0.25, 0.2766], ["O", "8d", 0.1701, 0.531, 0.2773]], "relaxed_in": "r²SCAN", "starting_structure": "a calculated one from the Materials Project"}, "ground_state": {"method": "r²SCAN", "program": "dft", "energy_above_hull_meV_per_atom": 3, "band_gap_eV": 4.57, "magnetic_order": "none"}, "notes_on_the_results": {"notes": ["Spin–orbit coupling doesn't change the gap in r²SCAN on this structure, and so is taken not to change HSE06's."], "on_the_method": {"known_error": "In our tests on crystals other than halides to which it gave 4 to 6 eV, HSE06 missed 14 measured band gaps by 0.4 eV on average, nearly always too narrow, and 28 edges of absorption by as much, either way."}}, "run_times": {"this_property": ["HSE06 single point with band energies (28 atoms, 16 k-points, bands at 4 k-points): 25 s on 16 vCPUs (AMD EPYC).", "r²SCAN+SOC single point with band energies (28 atoms, 36 k-points, with a search for the band edges over many further k-points): 28 s on 16 vCPUs (Intel Xeon).", "Together these used 14 vCPU-minutes.", "Of these, the runs added for a study of the band edges with spin–orbit coupling (methods run: r²SCAN+SOC) used 7.5 vCPU-minutes.", "A calculation may also rest on runs that weren't added for it."]}}